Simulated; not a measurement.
{"material": "amorphous Hf₀.₇Nb₀.₃O₁.₈₄N₀.₂ on GaN", "family": "amorphous insulators on GaN and silicon carbide", "design": {"channel": "GaN", "host": "Hf", "guest": "Nb", "share": 0.3, "nitrogen": 0.1}, "what": "band alignment of amorphous Hf₀.₇Nb₀.₃O₁.₈₄N₀.₂ on GaN(0001)", "method": "The line-up is the mean of 10 stacks in r²SCAN, and the insulator's edges are the median of 6 vibrating cells in dielectric-dependent PBE0. All were quenched with the learned potential PET-MAD. The channel's edges are HSE06's, with spin–orbit coupling. The code is our DFT code, but for the channel's lattice and spin–orbit shift and the permittivity, which are VASP's. The interfaces are abrupt, with no interlayer. A stack has a gap if r²SCAN gives it over 0.3 eV at its one k-point. The others are averaged in, and the barriers are unsound if they are the majority. The optical permittivity is from r²SCAN in VASP.", "check_against_measurements": {"summary": "Barriers for holes were compared with 18 photoemission values from three groups, mostly of simple oxides on GaN. A change of insulator within one group's values was 0.63 eV off, against 1.03 eV for predicting no change, but among the metal oxides alone it was hardly better than predicting no change. Barriers for electrons failed the same check (1.6 eV off, no better than no change), and oxynitrides, the interface's own dipole and the other properties are unchecked.", "properties": {"barrier for holes": {"bar": "missed, with an error in a change of 0.63 eV, where 0.5 was allowed and predicting no change gives 1.03", "least_change_taken_as_resolved": "0.65 eV"}}, "failed": {"barrier for electrons": "an error in a change of 1.63 eV, against a bar of 0.50 and 1.60 for predicting no change"}}, "known_limit": "Against 12 measured cases on GaN and SiC, ten of this method's conduction edges were within about 0.8 eV, as often high as low. MgO's was about 3 eV too low, and that of an oxide of Al and Ti 1.5 eV too high. So a change in the barrier for electrons between insulators was no better than predicting none.", "caveats": ["By our own rule, a cell is partly crystallised if its cations' strongest Bragg peak is over half a perfect crystal's. Glassy ones have 0.15 to 0.4 of it, and some lie between.", "The hybrid's gaps of these glasses can miss those of real films by about 2 eV either way. Silica's is 9.9 eV against a measured 8.9 (Afanas'ev and Stesmans, 2000), and MgO's barriers on GaN are 2.3 eV for holes and 0.1 for electrons, against a measured 1.2 and 2.8 (Supardan and colleagues, 2019)."], "against_photoemission": "This very pair wasn't compared. In the check's HfO₂ on GaN, the barrier for holes is 0.31 eV above the median of 2 series of measurements (whose values span 1.3 eV). Nitrogen moves the valence edge, and this design may miss by another amount.", "percent_of_stacks_with_a_gap": 100.0, "channel_gap_ev": 3.154, "values": {"electron_barrier_ev": 0.959, "hole_barrier_ev": 0.631, "insulator_gap_ev": 4.745, "density_g_cm3": 7.185, "optical_permittivity": 4.463}, "standard_errors_of_sampling": {"electron_barrier_ev": 0.119, "hole_barrier_ev": 0.076, "insulator_gap_ev": 0.122, "density_g_cm3": 0.106, "optical_permittivity": 0.076}, "partly_crystallised_but_counted_with_the_rest": {"stacks": "1 of 10", "cells_of_the_glass": "0 of 6"}, "definitions": "The barrier for holes is the channel's valence edge less the insulator's, and that for electrons is the insulator's conduction edge less the channel's. By our own rule, the glass's valence edge passes over one filled level for every 20 anions, which in oxides usually puts it 0.2 to 0.7 eV under the highest, and with nitrogen can put it further. Its conduction edge passes over up to as many empty levels that are spread over fewer than ten atoms.", "run_times": ["r²SCAN and HSE06 on the channel's crystal in our DFT code (4 atoms): 11 s on 16 vCPUs (Intel Xeon).", "melt, quench and vibrations of the glass with PET-MAD, 6 runs (101 atoms): 1,010 to 2,439 s each on 4 vCPUs (AMD EPYC, Intel Xeon).", "r²SCAN relaxation of the glass in our DFT code, 6 runs (101 atoms): 142 to 716 s each on 16 vCPUs (AMD EPYC, Intel Xeon).", "levels of the glass in our DFT code, once with HSE06 and twice with dielectric-dependent PBE0, 6 runs (101 atoms): 367 to 940 s each on 16 vCPUs (AMD EPYC, Intel Xeon).", "melt and quench of the insulator on the channel with PET-MAD, 10 runs (280 atoms): 668 to 1,831 s each on 16 vCPUs (AMD EPYC, Intel Xeon).", "r²SCAN relaxation of the stack in our DFT code, 10 runs (370 atoms): 425 to 1,279 s each on 16 vCPUs (Intel Xeon)."]}